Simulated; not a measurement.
{"formula": "V3FeAs4", "space_group": "Pm", "property": "orbital make-up of the electronic states", "method": {"name": "r²SCAN, with Löwdin's projections of the states", "program": "our DFT code", "known_error": "In our tests on 61 crystals, our DFT code and VASP agreed within 0.05 eV on a centre and 1 point on a share nine times in ten, but another choice of orbitals often changes a share by 10 to 60% of itself, and typically moves a centre by 0.1 eV, or by 0.3 for an early metal's d and 0.7 for a metal's p."}, "notes": ["Our DFT code projects the states on free atoms' orbitals, made orthogonal by Löwdin's method, and our own script averages over energy, so counts and shares are approximate.", "A shell's centre is the mean energy of the middle 80% of its filled states, over all its element's atoms, and its marks are the means around their 10% and 90% points. Its count includes its share of the bonds, so a formally empty shell has one too.", "Energies are from the Fermi level, and states are counted down to −12 eV, or −17 for V 3d, As 4s and As 4p. A shell may have gaps between its marks, so its centre is a mean and needn't be a level. Weight in a distant band can pull a mark far out, and the centre too.", "Densities of states are of both spins, and are converged to about 5%, except beside narrow peaks and in dips. Those at the Fermi level are averaged over about 0.1 eV, so beside a steep edge they take in its tail.", "The rest of the states lies in shells that aren't named, such as most elements' outer s, or in no orbital, as between the atoms. Most metals' empty p shells aren't projected on, so their neighbours' counts and shares take in part of that weight.", "The remaining notes are on the crystal's structure and ground state.", "r²SCAN puts the magnetic metals Cr, Fe and Co too low in energy beside many of their compounds, so one that has been made can seem unstable, most of all where that element is among its competing phases.", "r²SCAN can give a metal moments that are too large, or that the real one lacks, and can choose the wrong order.", "r²SCAN's large moments on V made several metals' volumes over 5% too large in our tests."], "caution": "The crystal's structure or ground state is in some doubt; see the notes after the results.", "structure": {"cell": {"a": 5.72, "b": 3.493, "c": 6.386, "beta": 90.27}, "sites": [["V", "1a", 0, 0, 0], ["V", "1a", 0.5021, 0, 0.0697], ["V", "1b", 0.5083, 0.5, 0.4928], ["Fe", "1b", 0.0098, 0.5, 0.5744], ["As", "1a", 0.2814, 0, 0.7002], ["As", "1a", 0.8, 0, 0.3624], ["As", "1b", 0.2152, 0.5, 0.2107], ["As", "1b", 0.7175, 0.5, 0.8531]], "relaxed_in": "r²SCAN", "starting_structure": "a calculated one from the Open Quantum Materials Database"}, "values": {"filled_shells": {"V 3d": {"electrons_per_atom": 3.9, "centre_eV": -1.89, "lower_mark_eV": -5.0, "upper_mark_eV": -0.4}, "Fe 3d": {"electrons_per_atom": 6.7, "centre_eV": -2.78, "lower_mark_eV": -4.7, "upper_mark_eV": -0.5}, "As 4s": {"electrons_per_atom": 1.6, "centre_eV": -11.5, "lower_mark_eV": -12.8, "upper_mark_eV": -8.7}, "As 4p": {"electrons_per_atom": 3.8, "centre_eV": -3.67, "lower_mark_eV": -5.8, "upper_mark_eV": -1.6}}, "states_at_the_fermi_level_per_eV_per_atom": 0.34, "mean_states_per_eV_per_atom_in_ranges_from_the_fermi_level": {"−1.5 to 0 eV": 0.73, "−0.3 to 0 eV": 0.57, "0 to 0.3 eV": 0.44, "0 to 1.5 eV": 0.69}, "shares_at_the_fermi_level_percent": {"V 3d": 59, "Fe 3d": 20, "As 4p": 17, "As 4s": 1, "the rest": 3}, "states_at_the_fermi_level_per_eV_per_atom_of_its_element": {"V 3d": 0.53, "Fe 3d": 0.52, "As 4s": 0.009, "As 4p": 0.11}}, "ground_state": {"method": "r²SCAN", "program": "our DFT code", "energy_above_hull_meV_per_atom": 38, "magnetic_order": "antiferromagnetic"}, "notes_on_the_results": {"notes": ["Within 1.5 eV of the Fermi level the density of states, per eV and atom and averaged over about 0.1 eV, is highest (0.89) at +1.25 eV. Within 1.5 eV of the Fermi level it is lowest (0.33) at −0.05 eV.", "The remaining notes are on the crystal's structure and ground state.", "In its magnetic order, a distortion strains the crystal by up to 0.3% and shifts atoms by up to 0.03 Å, which is averaged out in the structure that is given."]}, "run_times": {"this_property": ["Our DFT code, r²SCAN single point with density of states (16 atoms, 180 k-points, 1,320-point k-mesh for the density of states, spin-polarised): 5.5 min on 16 vCPUs (AMD EPYC)."]}}